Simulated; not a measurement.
{"material": "amorphous P₁₅Ge₅Te₄₅Se₃₅", "nominal_atomic_percent": {"Ge": 5.0, "P": 15.0, "Se": 35.0, "Te": 45.0}, "how_its_cells_were_made": "A learned potential (a NEP) cooled 6 melts of about 100 atoms (starting temperature 1200 K) at 0.7 K/ps, under 0.3 GPa, and another, PET-MAD, annealed them. VASP, in r²SCAN+rVV10 without spin, then relaxed each glass's atoms and volume at 0 K. The melts were cooled under a load, which was chosen to bring six trial glasses near their measured densities. So fast a quench leaves more disorder than a real glass has, and the composition may really crystallise or unmix.", "cell": "Number 3 of 6. One cell's values scatter about the glass's.", "atoms_in_the_cell": {"Ge": 5, "P": 14, "Se": 34, "Te": 44}, "structure": {"method": "A learned potential's quench, last relaxed in r²SCAN+rVV10 by our DFT code.", "cubic_cell_side_angstrom": 14.561, "positions_angstrom": {"Ge": [[2.42, 1.08, 7.03], [1.62, 0.89, 3.24], [9.05, 1.0, 8.31], [12.18, 2.91, 0.43], [4.37, 14.28, 1.11]], "P": [[3.9, 4.16, 6.06], [8.06, 2.59, 11.1], [13.07, 12.23, 5.78], [0.51, 13.08, 5.29], [3.41, 8.94, 8.87], [6.34, 3.53, 12.24], [1.57, 9.69, 11.69], [4.31, 6.95, 8.28], [0.75, 3.41, 5.58], [8.95, 1.74, 14.13], [11.85, 3.56, 5.56], [4.99, 13.44, 8.0], [3.25, 10.86, 1.02], [6.51, 10.94, 9.88]], "Se": [[13.09, 12.9, 7.99], [8.86, 0.9, 5.92], [10.12, 6.52, 0.41], [6.54, 5.72, 11.54], [9.72, 6.91, 5.55], [0.17, 2.78, 3.47], [3.82, 2.82, 7.92], [4.9, 10.81, 14.03], [5.01, 11.37, 7.12], [13.67, 4.94, 5.88], [10.92, 2.28, 2.35], [11.12, 13.99, 10.59], [11.81, 13.96, 5.07], [6.69, 0.18, 1.61], [5.44, 12.91, 10.22], [1.78, 7.93, 10.18], [2.86, 6.12, 6.7], [9.43, 13.32, 9.0], [1.82, 11.31, 5.86], [3.9, 12.42, 2.56], [0.11, 1.64, 6.91], [10.8, 2.57, 13.07], [7.52, 3.6, 14.24], [2.95, 1.6, 1.43], [1.37, 11.49, 10.38], [7.96, 0.68, 12.37], [4.01, 13.68, 13.42], [0.35, 13.41, 3.04], [3.32, 0.63, 4.88], [14.19, 1.62, 0.27], [5.01, 9.21, 10.51], [2.76, 13.83, 8.49], [7.37, 11.08, 11.99], [7.0, 1.91, 9.21]], "Te": [[0.67, 1.1, 10.95], [8.24, 5.75, 9.6], [7.73, 11.03, 2.08], [4.38, 6.85, 13.68], [0.93, 4.55, 9.3], [0.56, 9.12, 6.27], [6.41, 4.76, 6.08], [10.31, 6.17, 11.46], [12.41, 10.58, 2.08], [10.56, 4.5, 3.63], [5.05, 8.33, 4.1], [6.11, 7.73, 6.64], [6.04, 8.7, 0.41], [13.59, 10.78, 9.29], [1.69, 12.27, 14.2], [8.84, 8.81, 11.75], [10.72, 9.2, 8.75], [11.68, 13.45, 0.99], [2.69, 6.28, 1.24], [6.7, 2.44, 2.73], [4.6, 5.67, 3.14], [11.15, 2.36, 9.02], [8.81, 11.1, 5.81], [12.4, 7.06, 9.89], [3.0, 4.53, 11.06], [13.75, 9.01, 12.47], [3.18, 1.79, 11.89], [13.73, 14.5, 12.98], [13.54, 4.54, 11.31], [13.1, 5.36, 0.44], [12.68, 7.88, 3.12], [8.92, 8.77, 3.41], [0.07, 9.92, 0.48], [0.8, 4.98, 13.4], [11.52, 8.61, 6.08], [11.71, 11.78, 11.69], [6.3, 11.59, 4.68], [0.78, 7.93, 3.8], [8.03, 6.55, 1.88], [9.84, 12.29, 13.86], [6.46, 1.7, 5.43], [10.11, 12.52, 3.6], [10.18, 9.11, 14.23], [10.35, 4.44, 7.37]]}}, "density": {"method": "The volume that VASP's r²SCAN+rVV10 gave after the learned potential's quench.", "known_error": "It was about 4% under the measured density in 32 chalcogenide glasses and films.", "g_per_cm3": 4.89}, "thermal_conductivity": {"method": "Calculated by the harmonic theory of Allen and Feldman, in r²SCAN+rVV10 without spin, by our plane-wave PAW DFT code. That relaxed the cell's atoms again at its volume, to 0.003 eV/Å, and found its force constants by perturbation theory, at 300 eV and Γ. They were interpolated to 4×4×4 wavevectors. The long-ranged forces of the Born charges are left out in this cell, where the filled and empty levels at that k-point, which may be a defect's, lie within 0.5 eV, and the levels there are smeared by 0.05 eV. A mode's diffusivity sums its couplings to the others by the heat flux, and we gave that sum's delta function a Gaussian's standard deviation of 0.34 meV, which is four spacings of the lower half of the modes. The modes have Bose–Einstein statistics, and the structure is frozen at every temperature. Anharmonicity, the long free paths of sound waves, any electrons' heat and a film's interfaces are left out.", "known_error": "It usually reads low, and it failed its check on changes. For about 35 chalcogenide glasses and films at room temperature, it gave a median of about 0.75 of the measured value, and 0.6 to 1.15 for eight in ten. Most bulk selenides read about 0.7, as did Ge₂Sb₂Te₅, the best-measured film, while one laboratory's films and two Te-rich glasses mostly read high. It followed the changes among bulk Ge–Ga–Se glasses, but among like tellurides it did worse than assuming none. Other temperatures are unchecked, and many such glasses soften or crystallise below 600 K.", "at_300_k_w_per_m_k": 0.141, "along_x_y_and_z_at_300_k_w_per_m_k": [0.134, 0.136, 0.152], "by_temperature_w_per_m_k": {"100 K": 0.132, "150 K": 0.137, "200 K": 0.139, "250 K": 0.14, "300 K": 0.141, "400 K": 0.141, "500 K": 0.141, "600 K": 0.142}}, "run_times": ["r²SCAN+rVV10 relaxation, perturbation theory and Allen–Feldman sums in our DFT code (97 atoms): 1,132 s on 16 vCPUs (Intel Xeon)."]}